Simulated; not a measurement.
{"formula": "YMg", "space_group": "Pm-3m", "property": "relaxed structure and ground state", "method": {"name": "RPBE", "program": "dft", "in_general": "The crystal is relaxed with density functional theory in a plane-wave PAW code, using RPBE, a GGA functional, with spin. DFT starts from a learned potential's guess (PET-MAD or PET-OMat) where that lies near the starting structure, and from the starting structure too where the guess goes far. A few collinear magnetic orders are tried wherever a moment survives, and the relaxation keeps the starting symmetry unless such an order lowers it. All this is at 0 K, for perfectly ordered crystals, without zero-point energy, spin–orbit coupling, a Hubbard U or long-range dispersion forces."}, "structure": {"cell": {"a": 3.848}, "sites": [["Y", "1a", 0, 0, 0], ["Mg", "1b", 0.5, 0.5, 0.5]], "relaxed_in": "RPBE", "starting_structure": "a measured one from the Crystallography Open Database", "before_relaxation": {"space_group": "Pm-3m", "cell": {"a": 3.797}, "sites": [["Y", "1a", 0, 0, 0], ["Mg", "1b", 0.5, 0.5, 0.5]]}}, "values": {"volume_Å3_per_atom": 28.48, "density_g_per_cm3": 3.3, "formation_energy_eV_per_atom": -0.108, "band_gap_eV": 0.0, "magnetic_order": "none"}, "measured": ["Measured at an unlisted temperature: a = 3.797 Å (Zanicchi et al., Journal of the Less-Common Metals 142, L31, 1988; COD 1539461). The relaxed volume is 4.1% larger."], "notes_on_the_results": {"notes": ["Relaxed YMg: space group Pm-3m, 2 atoms in the primitive cell, 28.48 Å³ per atom, 3.30 g/cm³", "Neighbours: Y has 8 Mg at 3.33 Å and 6 Y at 3.85 Å. Mg has 8 Y at 3.33 Å [cube]. The shortest Mg–Mg distance is 3.85 Å.", "Formation energy: −0.108 eV per atom, from hcp Y (space group P6_3/mmc) and hcp Mg (space group P6_3/mmc).", "Magnetism: no moments. No lower state came from starting with parallel or opposed spins.", "Band gap (RPBE): none, so it is a metal. The density of states at the Fermi level, averaged over about 0.1 eV, is 1.39 per eV per atom."]}, "run_times": {"this_calculation": ["RPBE single point, 9 runs: from 1 s (2 atoms, 256 k-points, spin-polarised) to 4 s (4 atoms, 512 k-points, spin-polarised, light settings) on 4 vCPUs (AMD EPYC), summing to 20 s.", "RPBE relaxation, 2 runs (2 atoms): 3 s (3,456 k-points, 2 steps) and 4 s (13×13×13 k-mesh, 4 steps) on 4 vCPUs (AMD EPYC).", "RPBE single point with band energies (2 atoms, 686 k-points, bands at 140 k-points): 2 s on 4 vCPUs (AMD EPYC).", "Together these used 1.9 vCPU-minutes."]}}